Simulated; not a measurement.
{"fragment": "SiHI3", "formula": "SiHI3", "face": "C49-TiSi₂(021)", "about": "Part of a network of reactions for the thermal atomic layer deposition of TiSi2 on itself. The slab was cut from the crystal at rev-vdW-DF2's lattice (a = 3.537, b = 13.585, c = 3.572 Å), and is 8.6 Å thick, with its lowest 56% of atoms held and Si outermost. In rev-vdW-DF2 it had the lowest surface energy, by only 0.1%, of 34 endings of 9 low-index faces that aren't polar, each in its smallest cell, at chemical potentials midway between those of the film's equilibria with its two neighbouring solids. In rev-vdW-DF2's tests of this slab with Cl, CO and an adatom, a finer k-mesh than the energies' moved an energy of adsorption by up to 0.010 eV (0.7%), a wider cell (where the site was the same) by 0.01 eV (0.8%), and more held layers by 0.04 eV (3.3%), where the percentages are of those energies' mean size. By rev-vdW-DF2's static energies this ending would take up more Si even at the film's Si-poor limit, so a lone fragment here binds to a face that would probably be partly covered. The solid TiSi2 of a cycle's reactions is the usual form, against which this one's static energy is -0.015 eV an atom in rev-vdW-DF2. The film is taken to be this form of the crystal, though it may grow in another, or be amorphous.", "method": "Plane-wave PAW DFT. rev-vdW-DF2 made the structures and vibrations, from starts that learned potentials proposed, and r²SCAN+rVV10, optB88-vdW and RPBE are single points on those structures. optB88-vdW is close kin to rev-vdW-DF2, so their agreement shows little, and RPBE has no dispersion, so it binds large fragments too weakly. A star marks what is adsorbed. Each fragment is alone in its cell on a clean face, where a film that grows is crowded and rough. Energies are electronic, with no zero-point energy unless they say so. The slab is Ti30Si60, with its lowest 50 atoms held, in a cell of 1.36 nm² by 27.5 Å, with a dipole correction. Its k-mesh is 2×2 shifted for structures and 3×3 for energies, which are extrapolated from a Gaussian smearing of 0.2 eV. Each energy had a search for lower electronic states. rev-vdW-DF2's also tested for a magnet, and the other methods have spin only where it found one. Free molecules and solids were relaxed in rev-vdW-DF2 too, in cells and meshes of their own, and each method has one cutoff for them and the slab. Atoms count as bonded within 1.22 times the sum of their covalent radii plus 0.1 Å, and hollows of different stacking aren't told apart. Wavenumbers are with the slab held still, so by the reduced mass the stretch of a bond to one of its atoms is too low, by up to about half where that atom is much the lighter.", "search": "The learned potential PET-MAD relaxed 112 starts, which were made by bringing the free molecule down onto the face, so a form that lies behind a barrier isn't among them. It then tried 64 changes to the lowest. Another learned potential relaxed 144 more starts. DFT relaxed 5 of the proposed structures.", "known_errors": ["Against 9 binding energies of H, O and small molecules on Ru, Rh and Ir, derived from measurements, the mean absolute error was 0.33 eV (29% of the mean size) in rev-vdW-DF2, 0.49 (43%) in r²SCAN+rVV10, 0.33 (29%) in optB88-vdW and 0.29 (25%) in RPBE. In rev-vdW-DF2, all of them were too strong. RPBE's error is mostly that of NH₃ and two alkanes, which it binds too weakly or not at all. In rev-vdW-DF2, 7 differences between them of over 0.2 eV (0.61 on average) were 25% off, and 100% had the right sign. So rev-vdW-DF2 missed our pass mark (0.2 eV and 25%, with differences under 50% off and 85% right in sign). Trends between faces are barely tested. No measured case had a halogen, a precursor or a large ligand, or was on Mo or a compound.", "A random 75 early fragments were searched again, about three times as hard and from another seed. In rev-vdW-DF2 that found a state over 0.1 eV lower (3% of a mean formation energy) in 6 of them, by at most 0.8 eV. The larger ones among them had had about 50 to 65 starts on PET-MAD, where later ones have 112."], "adsorption_energy_eV": {"reaction": "SiHI3(g) → SiHI3*", "rev-vdW-DF2": -0.66, "r²SCAN+rVV10": -0.56, "optB88-vdW": -0.73, "RPBE": 0.42, "range": "1.15 eV, 194% of their mean size (0.17 eV without RPBE)", "signs": "differ, but only by RPBE's"}, "formation_energy_eV": {"reaction": "3 HI(g) + SiH4(g) → SiHI3* + 3 H2(g)", "rev-vdW-DF2": -2.67, "r²SCAN+rVV10": -2.66, "optB88-vdW": -2.79, "RPBE": -1.38, "range": "1.41 eV, 59% of their mean size (0.13 eV without RPBE)", "signs": "agree"}, "desorption": {"about": "Whole, by detailed balance with an ideal gas, assuming that every collision sticks with no barrier, on 15 sites a nm². It may react sooner. The adsorbate's atoms vibrate harmonically on a rigid slab, with imaginary modes and those under 50 cm⁻¹ raised to that, which understates the entropy of what is loosely bound.", "°C": [200, 300, 400], "rev-vdW-DF2_zero_point_change_on_adsorbing_eV": -0.0, "free_energy_of_adsorption_at_10_Pa_eV": {"rev-vdW-DF2": [0.67, 0.93, 1.19], "r²SCAN+rVV10": [0.77, 1.03, 1.29], "optB88-vdW": [0.6, 0.86, 1.12]}, "log10_rate_constant_per_s": {"rev-vdW-DF2": [10.7, 11.7, 12.4], "r²SCAN+rVV10": [11.8, 12.6, 13.2], "optB88-vdW": [10.0, 11.1, 11.9], "range": [1.8, 1.5, 1.3]}, "unbound_at_this_structure_or_too_weakly_bound_for_a_rate_in": ["RPBE"]}, "in_rev-vdW-DF2": {"bonded": "I to 1 Si and 1 Ti", "bonds_to_the_slab_Å": {"I1–Si(s)": [2.95], "I1–Ti(s)": [2.97]}, "own_bonds_Å": {"I1–Si2": 2.63, "Si2–H3": 1.5, "Si2–I4": 2.48, "Si2–I5": 2.48}, "bader_charge_e": -0.13, "bader_charges_e": {"I1": -0.27, "Si2": 1.6, "H3": -0.6, "I4": -0.43, "I5": -0.43}, "work_function_eV": {"clean": 4.95, "with_it": 4.6}, "d_band_centre_of_the_bonded_atoms_when_clean_eV": 1.01, "largest_move_of_a_slab_atom_Å": 0.21, "wavenumbers_cm-1": "8 23 23 28 31 58 72 74 99 199 316 351 598 659 2116", "poses_and_their_eV_above_it_on_the_structures_mesh": [["I to 1 Si and 1 Ti", 0.0], ["no bond to the slab", 0.04], ["no bond to the slab", 0.09], ["no bond to the slab", 0.11]], "structure_Å": "I1 0.00 0.00 1.93; Si2 1.33 1.52 3.60; H3 1.00 1.15 5.02; I4 3.78 1.24 3.34; I5 0.73 3.91 3.33; Ti(s) 0.58 0.67 -0.91; Si(s) -1.22 -1.40 -0.37"}, "run_times": ["a search for a fragment's poses with the learned potential PET-MAD (95 atoms): 704 s on 16 vCPUs (Intel Xeon).", "relaxations with a learned potential, and not DFT (95 atoms): 14 s on one shared H100.", "rev-vdW-DF2 relaxation of a slab, 6 runs (90 to 95 atoms): 52 to 407 s each on 16 vCPUs (AMD EPYC, Intel Xeon).", "rev-vdW-DF2 single point on a slab, with a search for lower electronic states, 4 runs (90 to 95 atoms): 22 to 1,489 s each on 16 vCPUs (AMD EPYC, Intel Xeon).", "r²SCAN+rVV10 single point on a slab, with a search for lower electronic states, 2 runs (90 to 95 atoms): 124 to 594 s each on 16 vCPUs (AMD EPYC, Intel Xeon).", "optB88-vdW single point on a slab, with a search for lower electronic states, 2 runs (90 to 95 atoms): 49 to 68 s each on 16 vCPUs (AMD EPYC, Intel Xeon).", "RPBE single point on a slab, with a search for lower electronic states, 2 runs (90 to 95 atoms): 38 to 74 s each on 16 vCPUs (AMD EPYC, Intel Xeon).", "rev-vdW-DF2 force constants of an adsorbate by finite differences in the DFT code (95 atoms): 627 s on 16 vCPUs (AMD EPYC)."]}